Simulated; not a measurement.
{"material": "amorphous SiO₂/largely crystalline HfO₂ with an oxide layer of 75% Ga and 25% Ti", "family": "dipole layers between amorphous silica and largely crystalline hafnia", "design": {"dopant": "Ga", "codopant": "Ti", "share": 25}, "added_cations_1e14_per_cm2": {"Ga": 5.44, "Ti": 1.81}, "method": "Learned potentials made this structure. NEP89 quenched the two films, and PET-MAD relaxed them, and then, with every mass set to 25 u, melted the middle of the stack at 5000 K, held it at 3200 K for 4.5 ps, cooled it to 1400 K in 9 ps and then to 100 K, and relaxed it. r²SCAN at 500 eV (PAW, Γ point, dipole correction) then relaxed it for up to 12 steps, towards 0.12 eV/Å. Atoms tagged 0 stayed where the potentials put them, and those tagged 2 moved as one body. The undoped stacks' and crystalline oxides' values were calculated beforehand in the DFT code, with the same PAW files. A threshold shift is the vacuum step of a blank, which is the same stack with a layer of HfO₂, less this stack's.", "check_against_measurements": "This method missed its check: for six elements, differences between mean shifts were 0.32 V off, where 0.25 was allowed and predicting no change gives 0.44. That supports a large change's direction, and not its size. The other quantities are unchecked. No measured shift was compared for Ga. Measured with Ti alone, in other stacks: about +0.25 V for 1 nm of its oxide (Maeng et al., Applied Physics Letters 96, 082905, 2010).", "limits": "There is no silicon channel, gate metal or fixed charge, and the layer was put at the interface by hand. The potentials have no explicit long-range electrostatics. PET-MAD's energies favour large dipoles more than r²SCAN's do, so it probably exaggerates differences between layers. The slab's free faces can set its gap. The melt's height is fixed by an assumed volume for each oxide, which the added thickness mostly repeats.", "note": "This is one small glass. Its step scatters from glass to glass by 0.6 to 1.2 V, depending on the layer, so only the mean of many is a prediction. A state's shares are as the DFT code divides it among the atoms, and another division would give other shares.", "zero_of_the_shifts": "The blank only adds HfO₂ to HfO₂, which should shift nothing, yet its vacuum step lies 0.26 ± 0.05 V from that of the stack with no layer, for an unknown cause. So the zero of these shifts is unsure by about that much, and those from the blank were mostly more negative than the measured ones.", "threshold_shift_of_all_cells_V": {"mean": 0.077, "standard_error": 0.066, "cells": 128, "mean_from_the_stack_with_no_layer": 0.342}, "r2SCAN": {"vacuum_step_hafnia_less_silica_eV": -1.592, "slab_gap_eV": 4.059, "highest_filled_state_shares": {"Si": 0.04, "O": 0.95, "Hf": 0.0, "Ga": 0.01, "Ti": 0.0}, "lowest_empty_state_shares": {"Si": 0.01, "O": 0.31, "Hf": 0.08, "Ga": 0.15, "Ti": 0.44}, "threshold_shift_V": -0.013, "largest_force_left_eV_per_angstrom": 0.074, "dopants": {"Ga": {"effective_coordination_number": 4.1, "oxygen_bond_angstrom": 1.866, "share_of_its_oxygens_on_Si": 0.43, "share_of_its_oxygens_on_Hf": 0.43}, "Ti": {"effective_coordination_number": 3.89, "oxygen_bond_angstrom": 1.822, "share_of_its_oxygens_on_Si": 0.22, "share_of_its_oxygens_on_Hf": 0.44}}, "Si_O_Si_bridges": 41, "oxygens_on_one_Si": 14, "O_O_bonds": 0}, "structure_from_the_learned_potentials": {"cell_angstrom": [10.5, 10.5, 29.0], "elements": "Si Si O O Si O O Si O Si Si Si O O O O Si Si O O O O Si O O O O O Si O Si O O O O O Si O Si O Si O O O O O O O O O Si O Si Si Si Si O Si O O O O O Si Si O O O O O O Si O Hf O Hf O O O O O O O O O Hf O Hf Hf O O O O O O Hf Hf O Hf Hf O O O O O O Hf Hf O Hf Hf Hf O O Hf O Hf O O Hf O Hf O O Hf Hf O Hf O O O O O O Hf O O O O Hf O Hf O O Ga O Ga O O Ga O O Ga O Ga O O O Ti O Ga O Ti O O", "tags": "011000010001101000101101010110100101011010111000000101110001111011010101222121111121211212211212111121122221112122212222222212112221112211221111111111111111111111111", "positions_angstrom": [[4.136, 7.156, 6.488], [3.477, 3.303, 14.726], [7.769, 2.772, 11.327], [8.192, 3.64, 8.806], [0.783, 10.255, 6.14], [3.46, 0.611, 9.172], [5.888, 6.121, 8.707], [6.161, 8.909, 11.413], [10.328, 5.417, 8.085], [1.398, 2.364, 6.634], [1.23, 7.497, 6.059], [6.218, 1.927, 14.954], [9.41, 8.815, 14.938], [1.045, 3.868, 6.21], [2.604, 2.689, 10.329], [9.166, 0.664, 9.005], [3.33, 0.616, 7.565], [4.938, 7.411, 9.104], [5.527, 8.757, 12.982], [4.761, 0.127, 7.026], [4.992, 2.958, 15.086], [5.879, 0.505, 15.812], [5.347, 4.935, 7.685], [2.598, 0.211, 11.757], [4.253, 4.158, 8.594], [7.749, 8.417, 11.383], [7.31, 9.97, 7.241], [1.048, 6.262, 10.175], [9.357, 8.227, 11.17], [4.71, 5.647, 6.369], [8.761, 3.524, 10.36], [0.608, 2.029, 8.015], [0.932, 1.259, 5.505], [1.048, 0.534, 9.987], [3.703, 7.352, 8.047], [3.581, 4.986, 10.952], [5.804, 9.42, 7.31], [2.65, 1.958, 15.0], [0.159, 5.744, 11.46], [8.168, 1.87, 6.86], [10.466, 1.502, 9.368], [9.794, 10.191, 6.736], [3.29, 3.709, 13.189], [5.128, 2.736, 10.751], [6.102, 10.453, 11.03], [0.265, 6.257, 5.616], [1.03, 7.616, 7.689], [5.348, 8.243, 6.241], [2.071, 10.156, 7.158], [5.714, 8.797, 8.813], [7.937, 3.423, 7.233], [10.164, 2.703, 10.347], [8.584, 0.428, 7.484], [2.519, 1.071, 10.381], [3.966, 3.617, 10.138], [1.256, 9.871, 12.344], [6.418, 3.913, 7.056], [10.377, 4.962, 6.523], [2.784, 7.264, 5.631], [5.048, 7.763, 10.761], [10.35, 9.451, 11.562], [9.342, 4.935, 10.975], [3.075, 4.568, 15.677], [0.256, 6.779, 8.854], [2.94, 5.101, 12.441], [9.938, 7.04, 12.232], [2.973, 2.084, 6.935], [9.604, 7.714, 9.611], [0.846, 8.879, 5.289], [7.174, 5.072, 17.754], [8.918, 4.305, 6.278], [4.169, 5.577, 16.352], [3.532, 0.259, 23.647], [10.152, 7.256, 22.183], [6.018, 2.007, 21.883], [3.439, 5.416, 19.564], [6.016, 5.506, 21.89], [9.858, 9.205, 17.968], [1.953, 8.494, 12.818], [4.748, 3.737, 20.037], [7.414, 3.805, 19.896], [7.095, 9.645, 18.278], [0.767, 9.005, 21.891], [9.923, 7.219, 19.913], [0.764, 5.508, 21.897], [0.724, 0.211, 18.433], [9.971, 3.725, 20.069], [2.239, 2.008, 23.275], [7.378, 6.318, 16.133], [8.78, 3.756, 23.652], [8.741, 2.012, 21.688], [2.142, 0.207, 19.848], [4.146, 9.633, 17.667], [3.494, 2.014, 21.691], [4.718, 0.246, 20.035], [10.152, 3.757, 22.18], [8.594, 2.115, 19.628], [4.45, 4.886, 17.837], [8.391, 5.564, 19.453], [3.3, 1.948, 19.55], [6.017, 9.006, 21.888], [3.86, 9.041, 14.821], [9.75, 2.28, 17.969], [3.492, 9.005, 21.695], [3.53, 3.756, 23.65], [8.738, 5.506, 21.695], [2.238, 5.506, 23.28], [8.351, 8.72, 19.494], [10.469, 2.549, 15.367], [3.516, 9.136, 19.565], [2.238, 9.005, 23.278], [5.997, 3.522, 18.421], [8.781, 0.259, 23.642], [8.779, 7.257, 23.653], [7.487, 9.005, 23.276], [5.555, 5.744, 15.566], [10.155, 0.257, 22.175], [6.339, 3.755, 23.701], [3.489, 5.506, 21.693], [7.489, 2.008, 23.272], [3.529, 7.256, 23.648], [4.905, 0.257, 22.177], [6.342, 0.259, 23.701], [1.089, 3.755, 23.707], [0.239, 7.136, 17.955], [7.487, 5.505, 23.278], [7.048, 1.743, 18.44], [0.76, 3.83, 18.536], [1.092, 0.258, 23.701], [1.089, 7.259, 23.711], [6.339, 7.257, 23.704], [8.557, 7.356, 17.517], [9.708, 0.33, 19.959], [7.329, 2.83, 15.751], [4.901, 3.756, 22.176], [8.741, 9.003, 21.693], [2.251, 3.725, 19.907], [1.746, 5.761, 18.538], [0.767, 2.009, 21.888], [4.902, 7.254, 22.177], [1.731, 2.031, 18.155], [2.695, 8.721, 16.437], [4.226, 7.263, 19.959], [8.865, 5.939, 14.927], [3.699, 8.093, 13.152], [1.344, 10.389, 16.444], [5.705, 0.358, 17.84], [8.67, 0.437, 16.184], [9.883, 5.248, 17.954], [6.341, 1.692, 11.62], [0.949, 7.401, 16.002], [6.408, 1.374, 13.466], [5.688, 9.414, 14.798], [7.278, 7.137, 19.896], [8.936, 2.223, 16.258], [3.561, 6.999, 16.73], [1.812, 8.617, 18.418], [3.607, 6.313, 13.243], [8.509, 9.234, 16.435], [4.616, 1.977, 18.012], [10.122, 7.198, 14.663], [1.281, 5.157, 12.453], [1.061, 1.176, 15.082], [0.728, 0.319, 13.546], [6.866, 8.337, 15.706]]}, "structure_after_r2SCAN": {"cell_angstrom": [10.5, 10.5, 29.0], "elements": "Si Si O O Si O O Si O Si Si Si O O O O Si Si O O O O Si O O O O O Si O Si O O O O O Si O Si O Si O O O O O O O O O Si O Si Si Si Si O Si O O O O O Si Si O O O O O O Si O Hf O Hf O O O O O O O O O Hf O Hf Hf O O O O O O Hf Hf O Hf Hf O O O O O O Hf Hf O Hf Hf Hf O O Hf O Hf O O Hf O Hf O O Hf Hf O Hf O O O O O O Hf O O O O Hf O Hf O O Ga O Ga O O Ga O O Ga O Ga O O O Ti O Ga O Ti O O", "tags": "011000010001101000101101010110100101011010111000000101110001111011010101222121111121211212211212111121122221112122212222222212112221112211221111111111111111111111111", "positions_angstrom": [[4.136, 7.156, 6.488], [3.314, 3.142, 14.576], [7.744, 2.753, 11.311], [8.192, 3.64, 8.806], [0.783, 10.255, 6.14], [3.46, 0.611, 9.172], [5.888, 6.121, 8.707], [6.122, 8.898, 11.367], [10.328, 5.417, 8.085], [1.398, 2.364, 6.634], [1.23, 7.497, 6.059], [6.015, 1.788, 14.869], [9.157, 8.624, 14.673], [1.045, 3.868, 6.21], [2.576, 2.708, 10.286], [9.166, 0.664, 9.005], [3.33, 0.616, 7.565], [4.938, 7.411, 9.104], [5.449, 8.726, 12.896], [4.761, 0.127, 7.026], [4.796, 2.815, 15.075], [5.656, 0.354, 15.678], [5.347, 4.935, 7.685], [2.614, 0.246, 11.747], [4.253, 4.158, 8.594], [7.682, 8.337, 11.343], [7.31, 9.97, 7.241], [1.036, 6.274, 10.182], [9.282, 8.18, 11.113], [4.71, 5.647, 6.369], [8.742, 3.508, 10.354], [0.608, 2.029, 8.015], [0.932, 1.259, 5.505], [1.046, 0.542, 10.013], [3.703, 7.352, 8.047], [3.547, 4.996, 10.91], [5.804, 9.42, 7.31], [2.505, 1.779, 14.767], [0.134, 5.707, 11.428], [8.168, 1.87, 6.86], [10.463, 1.504, 9.367], [9.794, 10.191, 6.736], [3.261, 3.606, 13.046], [5.101, 2.726, 10.71], [6.117, 10.432, 10.96], [0.265, 6.257, 5.616], [1.03, 7.616, 7.689], [5.348, 8.243, 6.241], [2.071, 10.156, 7.158], [5.714, 8.797, 8.813], [7.937, 3.423, 7.233], [10.151, 2.699, 10.351], [8.584, 0.428, 7.484], [2.531, 1.097, 10.375], [3.946, 3.624, 10.114], [1.225, 9.822, 12.121], [6.418, 3.913, 7.056], [10.377, 4.962, 6.523], [2.784, 7.264, 5.631], [4.974, 7.754, 10.741], [10.271, 9.408, 11.406], [9.305, 4.93, 10.95], [2.816, 4.4, 15.482], [0.256, 6.779, 8.854], [2.886, 5.04, 12.39], [9.894, 7.003, 12.226], [2.973, 2.084, 6.935], [9.537, 7.634, 9.577], [0.846, 8.879, 5.289], [6.927, 4.881, 17.531], [8.918, 4.305, 6.278], [3.927, 5.408, 16.141], [3.274, 0.005, 23.385], [9.894, 7.003, 21.922], [5.76, 1.753, 21.622], [3.181, 5.181, 19.309], [5.758, 5.252, 21.629], [9.625, 8.983, 17.711], [1.939, 8.401, 12.395], [4.488, 3.497, 19.781], [7.163, 3.567, 19.64], [6.836, 9.428, 18.121], [0.509, 8.751, 21.629], [9.696, 6.972, 19.654], [0.506, 5.254, 21.635], [0.478, -0.019, 18.198], [9.718, 3.493, 19.813], [1.981, 1.754, 23.014], [7.142, 6.111, 15.905], [8.522, 3.502, 23.39], [8.483, 1.758, 21.426], [1.902, -0.028, 19.599], [3.894, 9.409, 17.422], [3.236, 1.76, 21.43], [4.478, -0.004, 19.765], [9.894, 3.503, 21.918], [8.339, 1.875, 19.375], [4.218, 4.684, 17.607], [8.156, 5.323, 19.204], [3.039, 1.727, 19.293], [5.759, 8.752, 21.626], [3.643, 8.906, 14.616], [9.51, 2.042, 17.742], [3.234, 8.751, 21.433], [3.272, 3.502, 23.388], [8.48, 5.252, 21.433], [1.98, 5.252, 23.018], [8.116, 8.473, 19.243], [10.289, 2.379, 15.164], [3.256, 8.885, 19.296], [1.98, 8.751, 23.017], [5.761, 3.307, 18.164], [8.522, 0.006, 23.38], [8.521, 7.003, 23.392], [7.229, 8.751, 23.014], [5.312, 5.56, 15.355], [9.897, 0.003, 21.913], [6.081, 3.502, 23.439], [3.231, 5.252, 21.432], [7.231, 1.754, 23.01], [3.271, 7.002, 23.386], [4.647, 0.004, 21.915], [6.084, 0.005, 23.439], [0.831, 3.501, 23.445], [-0.0, 6.908, 17.682], [7.229, 5.252, 23.016], [6.775, 1.506, 18.238], [0.509, 3.609, 18.283], [0.834, 0.004, 23.44], [0.831, 7.005, 23.449], [6.081, 7.003, 23.442], [8.334, 7.15, 17.267], [9.473, 0.095, 19.712], [7.13, 2.678, 15.666], [4.643, 3.502, 21.914], [8.483, 8.749, 21.431], [1.988, 3.497, 19.654], [1.497, 5.539, 18.285], [0.509, 1.755, 21.626], [4.644, 7.001, 21.916], [1.48, 1.802, 17.902], [2.434, 8.515, 16.167], [3.962, 7.016, 19.713], [8.603, 5.768, 14.667], [3.631, 8.011, 12.908], [1.114, 10.194, 16.218], [5.44, 0.135, 17.71], [8.422, 0.238, 15.956], [9.632, 5.019, 17.686], [6.31, 1.672, 11.558], [0.693, 7.212, 15.716], [6.249, 1.33, 13.37], [5.466, 9.273, 14.713], [7.053, 6.891, 19.653], [8.751, 2.01, 16.022], [3.303, 6.813, 16.53], [1.558, 8.388, 18.157], [3.504, 6.254, 13.218], [8.302, 9.021, 16.181], [4.348, 1.762, 17.779], [9.87, 7.009, 14.343], [1.223, 5.075, 12.42], [0.91, 1.02, 14.906], [0.632, 0.14, 13.383], [6.628, 8.139, 15.554]]}, "run_times": ["melt and quench of 2 cells with the learned potential PET-MAD, 64 runs (165 atoms): 2,139 to 5,651 s each on 4 vCPUs (AMD EPYC, Intel Xeon).", "r²SCAN relaxation, 128 runs (165 atoms): 107 to 778 s each on 16 vCPUs (AMD EPYC, Intel Xeon).", "HSE06 single point, 4 runs (165 atoms): 545 to 797 s each on 16 vCPUs (AMD EPYC)."]}